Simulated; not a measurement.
{"formula": "Ba4N2BrCl", "space_group": "R-3m", "property": "relaxed structure and formation energy", "method": {"name": "r²SCAN+rVV10", "program": "dft"}, "notes": ["A learned potential took the relaxation's first steps, and DFT finished it. No distortion of lower symmetry was looked for, except any that an order of spins or orbitals brings, so the crystal may be unstable against one.", "A label such as Ba1 counts that element's sites, in the structure's order.", "The formation energy is relative to bcc Ba, N₂ molecules, solid Br₂ and Cl₂ molecules.", "Our list of phases has no other structure of this formula, so none was compared.", "The gap in r²SCAN+rVV10 is typically 20 to 30% too narrow, by our tests."], "values": {"formation_energy_eV_per_atom": -1.579, "energy_above_hull_meV_per_atom": 4, "cohesive_energy_eV_per_atom": 4.24, "band_gap_eV": 1.19, "gap_is_direct": true, "least_direct_gap_eV": 1.19, "density_g_per_cm3": 5.13, "volume_Å3_per_atom": 28.02, "magnetic_order": "none", "dimensions_of_bonding": 3, "is_polar": false, "nearest_neighbours_Å": {"Ba–N": 2.78, "Ba–Cl": 3.31, "Ba–Br": 3.43}, "neighbours": {"Ba1": "3 N at 2.78 Å and 3 Cl at 3.31 Å [BaN₃Cl₃ octahedron, angles 76 to 95°]", "Ba2": "3 N at 2.78 Å and 3 Br at 3.43 Å [BaN₃Br₃ octahedron, angles 73 to 95°]", "N": "6 Ba at 2.78 Å", "Br": "6 Ba at 3.43 Å", "Cl": "6 Ba at 3.31 Å"}, "shortest_distances_of_other_pairs_Å": {"Ba–Ba": 3.77}, "lowest_mixture_of_other_formulas": [{"formula": "Ba2NBr", "space_group": "P-3m1", "share_of_atoms": 0.5, "formation_energy_eV_per_atom": -1.501, "structure_is_from": "our own calculations"}, {"formula": "Ba2NCl", "space_group": "R-3m", "share_of_atoms": 0.5, "formation_energy_eV_per_atom": -1.664, "structure_is_from": "the Materials Project"}], "energy_above_that_mixture_meV_per_atom": 4}, "structure": {"cell": {"a": 4.092, "c": 46.367}, "sites": [["Ba", "6c", 0, 0, 0.1168], ["Ba", "6c", 0, 0, 0.3869], ["N", "6c", 0, 0, 0.2482], ["Br", "3a", 0, 0, 0], ["Cl", "3b", 0, 0, 0.5]], "relaxed_in": "r²SCAN+rVV10", "before_relaxation": {"source": "a guess, made by putting other elements into another crystal's structure, and relaxing or resizing it with learned potentials", "space_group": "R-3m", "cell": {"a": 4.145, "c": 46.268}, "sites": [["Ba", "6c", 0, 0, 0.1165], ["Ba", "6c", 0, 0, 0.3867], ["N", "6c", 0, 0, 0.2484], ["Br", "3a", 0, 0, 0], ["Cl", "3b", 0, 0, 0.5]]}}, "notes_on_the_results": {"notes": ["The hull is built from a list of measured and predicted phases of these elements, in the same method. Most of those were relaxed by a learned potential and then loosely by DFT, which in a few left the potential's cell as it was. Where a further search of such a phase's structure and magnetic order ended lower and lowers the hull, that result counts.", "Through its 3 N and 3 Cl, Ba1 shares edges with 12 Ba, and corners with 6 Ba (Ba–N/Cl–Ba 180°). Through its 3 N and 3 Br, Ba2 shares edges with 12 Ba, and corners with 6 Ba (Ba–N/Br–Ba 180°).", "The relaxed crystal is itself among the listed phases, one built by analogy with a form of Sr₄N₂BrCl.", "No moments survive from a start with parallel spins.", "The band gap is direct, at the zone-boundary point k = (0, 0.5, 1). Here k is in the reciprocal axes of the conventional cell."], "on_the_method": {"known_error": "On compounds with a large volume per atom in our tests, it missed measured formation enthalpies by 0.06 eV per atom and volumes by 1.7% on average. Its competing phases and elements may have used any of our builds. Put on one zero, their energies agreed within 0.13 meV per atom in nine of ten, but about one magnetic run in fifty ended in another state."}}, "run_times": {"relaxation_and_ground_state": ["The learned potential PET-MAD, first guess at the structure, which DFT may not use (8 atoms): 13 s on 4 vCPUs (AMD EPYC).", "r²SCAN+rVV10 single point, 2 runs (8 atoms): 11 s (196 k-points) and 12 s (49 k-points, spin-polarised) on 4 vCPUs (Intel Xeon).", "r²SCAN+rVV10 relaxation (8 atoms, 49 k-points, 5 steps): 14 s on 4 vCPUs (Intel Xeon).", "r²SCAN+rVV10 single point with band energies, 2 runs (8 atoms, 49 k-points): 7 s (bands at 6 k-points) and 16 s (bands at 41 k-points) on 4 vCPUs (Intel Xeon).", "Together these used 4.9 vCPU-minutes."]}}